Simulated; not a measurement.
{"formula": "Bi2S3", "space_group": "Pnma", "property": "relaxed structure and ground state", "method": {"name": "vdW-DF-cx", "program": "VASP 6.6.1", "in_general": "The crystal is relaxed with density functional theory in VASP, a plane-wave PAW code, using vdW-DF-cx, a nonlocal van der Waals functional, with spin. DFT starts from a learned potential's guess (PET-MAD or PET-OMat) where that lies near the starting structure, and from the starting structure too where the guess goes far. A few collinear magnetic orders are tried wherever a moment survives, and the relaxation keeps the starting symmetry unless such an order lowers it. All this is at 0 K, for perfectly ordered crystals, without zero-point energy, spin–orbit coupling or a Hubbard U. VASP gives the energies, forces and stresses, and our own optimiser moves the atoms and the cell, with the stress corrected for the finite cutoff.", "caveats": ["Spin–orbit coupling, which is left out, may narrow or close this gap. In our tests on 266 insulators with bismuth, pooled over methods from PBE and r²SCAN to hybrids and G₀W₀, it took 0.45 eV off the gap in the median, and up to 1.7."]}, "structure": {"cell": {"a": 11.155, "b": 3.978, "c": 10.97}, "sites": [["Bi", "4c", 0.0049, 0.25, 0.1747], ["Bi", "4c", 0.3337, 0.25, 0.9678], ["S", "4c", 0.0504, 0.25, 0.6295], ["S", "4c", 0.2181, 0.25, 0.3037], ["S", "4c", 0.3772, 0.25, 0.5576]], "relaxed_in": "vdW-DF-cx", "starting_structure": "a measured one from the Crystallography Open Database", "before_relaxation": {"space_group": "Pnma", "cell": {"a": 11.354, "b": 3.991, "c": 11.188}, "sites": [["Bi", "4c", 0.0167, 0.25, 0.1744], ["Bi", "4c", 0.3408, 0.25, 0.9659], ["S", "4c", 0.0492, 0.25, 0.6287], ["S", "4c", 0.2171, 0.25, 0.308], ["S", "4c", 0.3752, 0.25, 0.5575]]}}, "values": {"volume_Å3_per_atom": 24.34, "density_g_per_cm3": 7.02, "formation_energy_eV_per_atom": -0.426, "band_gap_eV": 1.17, "least_direct_gap_eV": 1.24, "magnetic_order": "none"}, "measured": ["Measured at an unlisted temperature: a = 11.354 Å, b = 3.991 Å and c = 11.188 Å (Kyono and Kimata, American Mineralogist 89, 932, 2004; COD 9003474). The relaxed volume is 4.0% smaller. In the measured cell, the relaxed fractional coordinates put every atom within 0.14 Å of its measured place."], "notes_on_the_results": {"notes": ["Relaxed Bi₂S₃: space group Pnma, 20 atoms in the primitive cell, 24.34 Å³ per atom, 7.02 g/cm³", "Neighbours: Bi1 has 7 S at 2.71 to 3.21 Å. Bi2 has 7 S at 2.64 to 3.23 Å. S1 has 5 Bi (1 at 2.64, 2 at 2.96 and 2 at 2.99 Å). S2 has 4 Bi (2 at 2.74, 1 at 2.77 and 1 at 3.21 Å). S3 has 5 Bi (2 at 2.71, 1 at 2.92 and 2 at 3.23 Å). The shortest Bi–Bi distance is 3.98 Å.", "The strongest bonds, judged by their lengths, form layers, and the shortest contact between those is Bi–S at 3.21 Å.", "Formation energy: −0.426 eV per atom, from rhombohedral Bi (space group R-3m) and orthorhombic S₈ (space group Fddd).", "Magnetism: no moments survive from a start with parallel spins.", "Band gap (vdW-DF-cx): 1.17 eV, indirect, from a point near k = (0.29, 0, 0.02) to Γ. At their nearest, the two edges' k-points lie 0.16 Å⁻¹ apart. The least direct gap is 1.24 eV, at a point near k = (0, 0, 0.11). Spin–orbit coupling, which is left out, may narrow or close this gap. In our tests on 266 insulators with bismuth, pooled over methods from PBE and r²SCAN to hybrids and G₀W₀, it took 0.45 eV off the gap in the median, and up to 1.7. Here k is in the reciprocal axes of the conventional cell."]}, "run_times": {"this_calculation": ["VASP, vdW-DF-cx single point (20 atoms, 12 k-points, spin-polarised, light settings): 2.2 min on 32 vCPUs (AMD EPYC).", "The learned potential PET-OMat, finite-difference Hessian to precondition DFT's relaxation, 2 runs (20 atoms): 9 to 10 s each on 4 vCPUs (AMD EPYC).", "VASP, vdW-DF-cx relaxation, 2 runs (20 atoms): 3.9 min (40 k-points, 3 steps) and 6.7 min (12 k-points, 7 steps) on 32 vCPUs (AMD EPYC).", "VASP, vdW-DF-cx single point with band energies (20 atoms, 20 k-points, bands at 117 k-points): 5.0 min on 32 vCPUs (AMD EPYC).", "Together these used 9.5 vCPU-hours."]}}